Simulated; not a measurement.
{"formula": "YMoB4", "space_group": "Pbam", "property": "self-trapping of a carrier as a small polaron", "of": {"carrier": "electron"}, "method": {"name": "r²SCAN supercell at one k-point, searched from several distortions in PBEsol, with the carrier's self-interaction avoided by taking its energy from an orbital of the distorted, neutral cell and its forces from a run with a twentieth of it", "program": "VASP 6.6.1, with our DFT code for the permittivities", "known_error": "In 34 cases in oxides and halides, of which only three were free holes, it agreed with measurement on whether a carrier traps itself."}, "notes": ["A starting distortion around a single atom was calculated for Mo and Y, and for no other element.", "Only a few of the crystal's bonds and sites were distorted, so a trap elsewhere isn't ruled out.", "The remaining notes are on the crystal's structure and ground state.", "In an intermetallic compound, boride, carbide or silicide of a transition metal, the gap in r²SCAN can be too wide as well as too narrow."], "structure": {"cell": {"a": 6.024, "b": 11.638, "c": 3.623}, "sites": [["Y", "4g", 0.1272, 0.1496, 0], ["Mo", "4g", 0.1285, 0.417, 0], ["B", "4h", 0.0241, 0.6933, 0.5], ["B", "4h", 0.1138, 0.5473, 0.5], ["B", "4h", 0.1339, 0.9682, 0.5], ["B", "4h", 0.2141, 0.8142, 0.5]], "relaxed_in": "r²SCAN", "starting_structure": "a measured one from the Crystallography Open Database"}, "values": {"trapping_energy_eV": 0.0}, "ground_state": {"method": "r²SCAN", "program": "our DFT code", "energy_above_hull_meV_per_atom": 0, "magnetic_order": "none"}, "notes_on_the_results": {"notes": ["The supercell has 96 atoms, and its images lie 9.4 Å apart. In that cell, at one mean-value k-point, away from Γ, VASP relaxed three starting distortions with PBEsol, in which none bound the electron, and then the likeliest of them with r²SCAN. In r²SCAN, at that k-point, the undistorted cell's lowest empty orbital is 50% on Mo, 33% on Y and 17% on B, counting only what lies within spheres about the atoms, which would miss much of it if it is s-like.", "No self-trapped electron was found. From the likeliest starting structure it spread too far to count as localised in both functionals, even when the forces that it exerts on the atoms were artificially increased. So the trapping energy is given as 0. A large polaron, wider than the cell, isn't ruled out."]}, "run_times": {"this_property": ["Our DFT code, r²SCAN single point (24 atoms, 32 k-points): 6 s on 4 vCPUs (AMD EPYC 9R45).", "Our DFT code, r²SCAN DFPT permittivity and Born charges with their ground state (24 atoms, 30 k-points): 3.0 min on 16 vCPUs (Intel Xeon).", "Our DFT code, r²SCAN DFPT Γ-point phonons with their ground state (24 atoms, 30 k-points): 32 min on 16 vCPUs (Intel Xeon)."]}}